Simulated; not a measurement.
{"formula": "RbLiS", "space_group": "P4/nmm", "property": "electronic permittivity and Born charges", "method": {"name": "HSE06 perturbation theory, with the ions held, on the structure from r²SCAN", "program": "dft", "known_error": "In our tests of HSE06 on 19 crystals without moments, the electronic permittivity was typically 2% from the measured one, and at worst 35% too low."}, "notes": ["The indices and the reflectance, at normal incidence, hold well below the gap and above the vibrations, and the polarisability is by Clausius and Mossotti's relation. A single permittivity is a mean over directions, and the single index and the reflectance follow from the mean electronic permittivity. The principal indices are listed lowest first, and the birefringence is their spread.", "Tensors have x along a and y in the plane of a and b, and a Born tensor is that of the atom at its site's listed position, with a row for each direction of the field.", "The structure's stability wasn't tested in HSE06.", "The remaining notes are on the crystal's structure and ground state.", "The gap in r²SCAN is typically 20 to 30% too narrow, by our tests."], "caution": "The crystal's structure or ground state is in some doubt; see the notes after the results.", "structure": {"origin_choice": 2, "cell": {"a": 4.41, "c": 7.266}, "sites": [["Rb", "2c", 0.25, 0.25, 0.3407], ["Li", "2a", 0.75, 0.25, 0], ["S", "2c", 0.25, 0.25, 0.8247]], "relaxed_in": "r²SCAN", "starting_structure": "a measured one from the Crystallography Open Database"}, "values": {"electronic_permittivity": 3.49, "refractive_index": 1.87, "principal_refractive_indices": [1.846, 1.879, 1.879], "birefringence": 0.033, "reflectance_below_the_gap": 0.092, "electronic_polarisability_Å3_per_formula_unit": 7.65, "electronic_permittivity_tensor": [[3.53, 0, 0], [0, 3.53, 0], [0, 0, 3.41]], "born_charges_e": [{"site": "Rb", "mean": 1.14, "tensor": [[1.11, 0, 0], [0, 1.11, 0], [0, 0, 1.2]]}, {"site": "Li", "mean": 0.94, "tensor": [[1.07, 0, 0], [0, 1.07, 0], [0, 0, 0.69]]}, {"site": "S", "mean": -2.08, "tensor": [[-2.18, 0, 0], [0, -2.18, 0], [0, 0, -1.89]]}]}, "ground_state": {"method": "r²SCAN", "program": "dft", "energy_above_hull_meV_per_atom": 0, "magnetic_order": "none"}, "notes_on_the_results": {"notes": ["The remaining notes are on the crystal's structure and ground state.", "Learned potentials relaxed some other structures of this formula and put them higher, and DFT didn't calculate them, so one may still be lower."]}, "run_times": {"this_property": ["HSE06 single point (6 atoms, 16 k-points): 6 s on 16 vCPUs (AMD EPYC).", "HSE06 DFPT permittivity and Born charges with their ground state (6 atoms, 16 k-points, 72-point k-mesh for the field's response in a reduced basis, 320-point k-mesh for the sum of the electric susceptibility, 3×3×3 k-mesh for the exact exchange in that response): 8.0 min on 16 vCPUs (AMD EPYC).", "Together these used 2.2 vCPU-hours."]}}